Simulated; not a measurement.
{"series": "Adatoms on Ru(0001) with Mo in a quarter of its top layer", "what_changes": "the adatom", "about": "These values are gathered from the members' own records, and the series may have further members that aren't given here. A pair of members is compared in the methods that have both. The methods disagree on it if two put it in opposite orders, each by more than any stated margin, and it's otherwise too close to tell if one is within that margin. Signs are counted likewise. A percentage is null where the mean size is within the margin. Agreement between methods doesn't show that they're right.", "quantities": [{"quantity": "barrier for hopping, in the easiest direction, in eV", "methods_and_checks": ["Plane-wave PAW in the DFT code. Sites and paths were searched on a learned potential that was corrected to each member's first method, and were converged in every semilocal one, while any hybrid's values are single points. A barrier for hopping is the highest saddle on the lowest route that was found from the adatom's lowest site to a copy of it, less that site's energy. On flat faces, mostly of metals, r²SCAN+rVV10's barriers have a median error of 26% against 87 measurements, which misses our mark of 20%. No strained, capped, alloyed or partly covered metal was among them."], "members": [{"member": "Co", "r²SCAN+rVV10": 0.355, "PBEsol": 0.386, "RPBE": 0.317}, {"member": "Cu", "r²SCAN+rVV10": 0.233, "PBEsol": 0.234, "RPBE": 0.182}, {"member": "Mo", "r²SCAN+rVV10": 0.999, "PBEsol": 0.98, "RPBE": 0.894}, {"member": "Ru", "r²SCAN+rVV10": 0.47, "PBEsol": 0.618, "RPBE": 0.61}, {"member": "W", "r²SCAN+rVV10": 1.147, "PBEsol": 1.115, "RPBE": 1.032}], "agreement": {"margin": 0.02, "all methods": {"on_each_member's_sign": {"agree": 5, "disagree": 0}, "on_each_pair's_order": {"agree": 10, "disagree": 0}}, "PBEsol against r²SCAN+rVV10": {"on_each_member's_sign": {"agree": 5, "disagree": 0}, "on_each_pair's_order": {"agree": 10, "disagree": 0}, "mean_difference": 0.0258, "mean_absolute_difference_as_percent_of_the_mean_size": 7.2, "mean_absolute_difference_in_changes_between_members_as_percent_of_their_mean_size": 16.6}, "RPBE against r²SCAN+rVV10": {"on_each_member's_sign": {"agree": 5, "disagree": 0}, "on_each_pair's_order": {"agree": 10, "disagree": 0}, "mean_difference": -0.0338, "mean_absolute_difference_as_percent_of_the_mean_size": 14.0, "mean_absolute_difference_in_changes_between_members_as_percent_of_their_mean_size": 23.3}}}, {"quantity": "adsorption energy, in eV", "methods_and_checks": ["Plane-wave PAW in the DFT code. Sites and paths were searched on a learned potential that was corrected to each member's first method, and were converged in every semilocal one, while any hybrid's values are single points. An adsorption energy is from the clean slab and the free atom, and is negative where the atom binds. Against 26 measured adsorption energies of metal atoms, nearly all on metals, r²SCAN+rVV10's median error is 26% (0.53 eV; always guessing the measured median gives 15%), and it binds too strongly in 21. That misses our mark of 10%."], "members": [{"member": "Co", "r²SCAN+rVV10": -4.171, "PBEsol": -4.891, "RPBE": -3.643}, {"member": "Cu", "r²SCAN+rVV10": -3.758, "PBEsol": -3.731, "RPBE": -2.894}, {"member": "Mo", "r²SCAN+rVV10": -5.202, "PBEsol": -6.262, "RPBE": -4.928}, {"member": "Ru", "r²SCAN+rVV10": -5.422, "PBEsol": -6.433, "RPBE": -4.99}, {"member": "W", "r²SCAN+rVV10": -7.009, "PBEsol": -7.834, "RPBE": -6.468}], "agreement": {"margin": 0.02, "all methods": {"on_each_member's_sign": {"agree": 5, "disagree": 0}, "on_each_pair's_order": {"agree": 10, "disagree": 0}}, "PBEsol against r²SCAN+rVV10": {"on_each_member's_sign": {"agree": 5, "disagree": 0}, "on_each_pair's_order": {"agree": 10, "disagree": 0}, "mean_difference": -0.718, "mean_absolute_difference_as_percent_of_the_mean_size": 14.3, "mean_absolute_difference_in_changes_between_members_as_percent_of_their_mean_size": 31.8}, "RPBE against r²SCAN+rVV10": {"on_each_member's_sign": {"agree": 5, "disagree": 0}, "on_each_pair's_order": {"agree": 10, "disagree": 0}, "mean_difference": 0.528, "mean_absolute_difference_as_percent_of_the_mean_size": 10.3, "mean_absolute_difference_in_changes_between_members_as_percent_of_their_mean_size": 16.6}}}]}